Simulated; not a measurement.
{"material": "amorphous SiO₂/largely crystalline HfO₂ with an oxide layer of 75% Mo and 25% Ta", "family": "dipole layers between amorphous silica and largely crystalline hafnia", "design": {"dopant": "Ta", "codopant": "Mo", "share": 75}, "added_cations_1e14_per_cm2": {"Mo": 5.44, "Ta": 1.81}, "method": "Learned potentials made this structure. NEP89 quenched the two films, and PET-MAD relaxed them, and then, with every mass set to 25 u, melted the middle of the stack at 5000 K, held it at 3200 K for 4.5 ps, cooled it to 1400 K in 9 ps and then to 100 K, and relaxed it. r²SCAN at 500 eV (PAW, Γ point, dipole correction) then relaxed it for up to 12 steps, towards 0.12 eV/Å. Atoms tagged 0 stayed where the potentials put them, and those tagged 2 moved as one body. The undoped stacks' and crystalline oxides' values were calculated beforehand in the DFT code, with the same PAW files. A threshold shift is the vacuum step of a blank, which is the same stack with a layer of HfO₂, less this stack's.", "check_against_measurements": "This method missed its check: for six elements, differences between mean shifts were 0.32 V off, where 0.25 was allowed and predicting no change gives 0.44. That supports a large change's direction, and not its size. The other quantities are unchecked. No measured shift was compared for Mo.", "limits": "There is no silicon channel, gate metal or fixed charge, and the layer was put at the interface by hand. The potentials have no explicit long-range electrostatics. PET-MAD's energies favour large dipoles more than r²SCAN's do, so it probably exaggerates differences between layers. The slab's free faces can set its gap. The melt's height is fixed by an assumed volume for each oxide, which the added thickness mostly repeats.", "note": "This is one small glass. Its step scatters from glass to glass by 0.6 to 1.2 V, depending on the layer, so only the mean of many is a prediction. A state's shares are as the DFT code divides it among the atoms, and another division would give other shares.", "zero_of_the_shifts": "The blank only adds HfO₂ to HfO₂, which should shift nothing, yet its vacuum step lies 0.26 ± 0.05 V from that of the stack with no layer, for an unknown cause. So the zero of these shifts is unsure by about that much, and those from the blank were mostly more negative than the measured ones.", "threshold_shift_of_all_cells_V": {"mean": -0.42, "standard_error": 0.08, "cells": 127, "mean_from_the_stack_with_no_layer": -0.156}, "r2SCAN": {"vacuum_step_hafnia_less_silica_eV": -0.825, "slab_gap_eV": 2.134, "highest_filled_state_shares": {"O": 0.96, "Si": 0.0, "Hf": 0.04, "Mo": 0.0, "Ta": 0.0}, "lowest_empty_state_shares": {"O": 0.35, "Si": 0.0, "Hf": 0.05, "Mo": 0.6, "Ta": 0.0}, "threshold_shift_V": -0.15, "largest_force_left_eV_per_angstrom": 0.078, "dopants": {"Mo": {"effective_coordination_number": 4.07, "oxygen_bond_angstrom": 1.798, "share_of_its_oxygens_on_Si": 0.12, "share_of_its_oxygens_on_Hf": 0.54}, "Ta": {"effective_coordination_number": 4.66, "oxygen_bond_angstrom": 1.905, "share_of_its_oxygens_on_Si": 0.0, "share_of_its_oxygens_on_Hf": 0.9}}, "Si_O_Si_bridges": 46, "oxygens_on_one_Si": 4, "O_O_bonds": 0}, "structure_from_the_learned_potentials": {"cell_angstrom": [10.5, 10.5, 31.0], "elements": "O O O O O O Si O Si Si Si O O O O O Si Si Si O O O O O O Si Si Si O O O Si O O O O Si O O O O Si O O O O Si Si O O Si Si O O Si O O O O O Si Si Si Si O O O Si O O O Si O O Hf O O Hf O Hf O O O Hf O Hf O O O O Hf O Hf Hf Hf Hf O O O O O O Hf O O O Hf O Hf O O O O Hf O O Hf Hf O O O Hf O O Hf O Hf O O O Hf Hf O O O Hf Hf O O O O Hf O O O O Mo Mo O O O O O O O Mo O O Mo O O O Mo O O Ta Ta O O O O O O Mo O", "tags": "1011100110110100010100100110001000010111100100001000111100111110010101012111221222212211122121112112112221111211222212122112211221112212211122211111111111111111111111111111111", "positions_angstrom": [[7.705, 2.622, 9.981], [5.072, 6.774, 6.678], [5.823, 5.613, 9.922], [8.053, 4.387, 11.926], [1.101, 8.198, 12.166], [7.881, 7.636, 6.341], [1.552, 8.604, 6.684], [9.625, 9.862, 12.266], [4.189, 5.477, 9.964], [4.148, 9.952, 6.516], [8.324, 0.211, 11.834], [3.744, 6.839, 10.726], [2.979, 3.093, 6.586], [4.345, 0.867, 13.042], [3.766, 5.393, 8.408], [9.77, 1.144, 8.773], [4.413, 2.364, 6.817], [4.568, 7.742, 11.804], [8.202, 1.289, 9.177], [3.489, 4.27, 10.833], [1.189, 4.68, 8.167], [5.832, 3.13, 6.509], [9.743, 3.378, 15.19], [2.469, 7.542, 7.548], [9.342, 5.638, 5.62], [0.976, 6.665, 11.747], [3.381, 0.132, 11.979], [9.357, 4.074, 6.067], [6.7, 7.83, 8.533], [0.802, 9.751, 7.547], [1.088, 6.552, 10.12], [0.252, 5.694, 9.028], [4.373, 0.968, 5.969], [9.897, 6.681, 8.028], [2.63, 5.498, 6.085], [8.127, 6.695, 10.502], [3.447, 0.871, 8.97], [8.77, 1.774, 12.15], [0.628, 9.832, 10.116], [6.275, 2.48, 12.296], [10.022, 6.09, 12.205], [7.42, 2.819, 6.789], [1.883, 1.278, 8.787], [1.391, 3.293, 12.504], [0.444, 3.66, 5.979], [4.423, 2.023, 8.405], [1.805, 4.212, 6.711], [0.62, 0.262, 8.786], [3.753, 9.088, 11.961], [3.784, 10.035, 8.109], [9.432, 7.019, 6.488], [6.34, 7.835, 6.955], [1.78, 0.216, 12.28], [9.763, 4.778, 9.936], [6.657, 7.038, 9.96], [2.09, 5.776, 12.518], [8.34, 2.939, 5.381], [7.462, 1.465, 7.722], [4.698, 7.094, 13.288], [3.745, 0.732, 10.532], [5.942, 1.151, 13.191], [8.953, 5.475, 11.156], [2.695, 4.294, 12.264], [3.541, 6.37, 7.133], [8.438, 3.956, 7.465], [7.956, 0.064, 10.23], [2.795, 9.296, 5.811], [7.678, 2.866, 11.587], [5.598, 9.187, 6.391], [6.709, 7.174, 18.116], [0.24, 7.899, 5.944], [0.65, 9.674, 11.723], [7.826, 3.099, 23.601], [9.163, 1.353, 17.213], [6.41, 7.572, 20.152], [5.389, 5.051, 17.568], [7.825, 10.1, 23.602], [3.987, 1.346, 24.098], [7.932, 8.996, 19.636], [1.322, 6.595, 25.193], [7.87, 1.348, 25.558], [10.354, 6.597, 23.799], [10.353, 3.096, 23.802], [4.519, 4.744, 19.247], [2.617, 4.845, 25.569], [1.322, 3.095, 25.194], [5.016, 9.008, 19.394], [10.11, 9.338, 17.104], [3.711, 8.456, 21.921], [7.869, 4.847, 25.556], [6.576, 3.094, 25.188], [3.372, 0.278, 19.675], [9.239, 4.846, 24.086], [2.914, 2.925, 21.466], [9.621, 3.31, 17.223], [8.086, 9.998, 21.422], [0.176, 1.345, 25.614], [8.78, 2.797, 19.468], [6.306, 1.674, 17.821], [5.43, 1.344, 25.619], [9.055, 1.255, 21.942], [3.541, 2.934, 19.49], [1.322, 10.094, 25.194], [0.175, 4.846, 25.616], [2.576, 6.599, 23.612], [1.082, 2.673, 20.934], [2.904, 6.704, 21.29], [7.45, 9.512, 16.797], [2.998, 1.601, 18.024], [10.352, 10.095, 23.803], [6.059, 3.674, 20.06], [6.542, 0.836, 20.618], [5.1, 10.095, 23.806], [6.576, 6.594, 25.187], [2.617, 1.348, 25.571], [5.429, 8.344, 25.619], [6.021, 0.213, 16.336], [9.24, 1.346, 24.086], [1.004, 6.228, 20.973], [2.574, 3.1, 23.611], [7.827, 6.599, 23.601], [9.534, 6.654, 21.218], [7.822, 4.103, 17.13], [2.617, 8.348, 25.568], [3.989, 8.345, 24.097], [9.289, 8.473, 21.972], [8.525, 8.26, 17.837], [5.429, 4.845, 25.619], [7.868, 8.347, 25.556], [3.722, 2.891, 16.583], [4.635, 10.108, 21.17], [9.734, 2.967, 21.26], [0.175, 8.344, 25.616], [5.1, 3.095, 23.806], [4.769, 6.42, 20.301], [6.576, 10.094, 25.188], [9.24, 8.345, 24.086], [8.721, 6.52, 16.818], [2.397, 7.915, 19.495], [6.35, 8.951, 21.66], [5.101, 6.594, 23.805], [3.987, 4.845, 24.098], [2.574, 10.101, 23.612], [4.03, 1.377, 21.99], [10.034, 7.298, 19.238], [10.057, 0.148, 19.575], [4.172, 7.763, 15.025], [7.016, 5.791, 16.846], [9.416, 4.76, 21.968], [3.778, 5.79, 15.491], [7.788, 6.248, 20.459], [4.198, 0.155, 17.182], [0.082, 4.718, 18.361], [1.842, 3.973, 15.192], [2.611, 5.414, 19.183], [4.147, 4.081, 15.237], [6.938, 10.452, 12.64], [5.226, 9.185, 15.072], [0.786, 2.962, 14.298], [1.299, 6.879, 17.154], [6.001, 7.994, 11.093], [6.249, 1.327, 14.752], [0.03, 0.346, 17.942], [5.816, 3.967, 15.108], [6.443, 6.446, 15.386], [3.395, 9.072, 18.368], [6.946, 2.226, 19.422], [3.947, 7.926, 16.998], [3.759, 3.84, 13.416], [2.672, 8.372, 14.645], [1.856, 10.273, 17.783], [0.992, 2.109, 17.763], [3.568, 4.776, 21.82], [1.016, 6.245, 18.679], [1.164, 1.384, 14.759]]}, "structure_after_r2SCAN": {"cell_angstrom": [10.5, 10.5, 31.0], "elements": "O O O O O O Si O Si Si Si O O O O O Si Si Si O O O O O O Si Si Si O O O Si O O O O Si O O O O Si O O O O Si Si O O Si Si O O Si O O O O O Si Si Si Si O O O Si O O O Si O O Hf O O Hf O Hf O O O Hf O Hf O O O O Hf O Hf Hf Hf Hf O O O O O O Hf O O O Hf O Hf O O O O Hf O O Hf Hf O O O Hf O O Hf O Hf O O O Hf Hf O O O Hf Hf O O O O Hf O O O O Mo Mo O O O O O O O Mo O O Mo O O O Mo O O Ta Ta O O O O O O Mo O", "tags": "1011100110110100010100100110001000010111100100001000111100111110010101012111221222212211122121112112112221111211222212122112211221112212211122211111111111111111111111111111111", "positions_angstrom": [[7.738, 2.655, 9.932], [5.072, 6.774, 6.678], [5.868, 5.642, 9.909], [8.016, 4.424, 11.894], [1.067, 8.2, 12.162], [7.881, 7.636, 6.341], [1.552, 8.604, 6.684], [9.606, 9.911, 12.267], [4.237, 5.509, 9.954], [4.148, 9.952, 6.516], [8.295, 0.252, 11.848], [3.795, 6.868, 10.724], [2.979, 3.093, 6.586], [4.309, 0.92, 13.036], [3.766, 5.393, 8.408], [9.77, 1.144, 8.773], [4.413, 2.364, 6.817], [4.609, 7.804, 11.785], [8.202, 1.289, 9.177], [3.573, 4.3, 10.834], [1.189, 4.68, 8.167], [5.832, 3.13, 6.509], [10.001, 3.529, 15.182], [2.469, 7.542, 7.548], [9.342, 5.638, 5.62], [0.993, 6.661, 11.746], [3.357, 0.162, 11.974], [9.357, 4.074, 6.067], [6.7, 7.83, 8.533], [0.802, 9.751, 7.547], [1.105, 6.539, 10.117], [0.252, 5.694, 9.028], [4.373, 0.968, 5.969], [9.897, 6.681, 8.028], [2.63, 5.498, 6.085], [8.167, 6.739, 10.509], [3.447, 0.871, 8.97], [8.718, 1.821, 12.138], [0.621, 9.832, 10.115], [6.206, 2.506, 12.136], [10.054, 6.052, 12.204], [7.42, 2.819, 6.789], [1.883, 1.278, 8.787], [1.648, 3.261, 12.572], [0.444, 3.66, 5.979], [4.423, 2.023, 8.405], [1.805, 4.212, 6.711], [0.62, 0.262, 8.786], [3.75, 9.126, 11.914], [3.784, 10.035, 8.109], [9.432, 7.019, 6.488], [6.34, 7.835, 6.955], [1.758, 0.224, 12.284], [9.757, 4.783, 9.929], [6.693, 7.066, 9.966], [2.136, 5.802, 12.511], [8.34, 2.939, 5.381], [7.462, 1.465, 7.722], [4.811, 7.223, 13.283], [3.735, 0.764, 10.532], [5.903, 1.244, 13.129], [8.962, 5.491, 11.153], [2.851, 4.36, 12.298], [3.541, 6.37, 7.133], [8.438, 3.956, 7.465], [7.931, 0.087, 10.243], [2.795, 9.296, 5.811], [7.648, 2.908, 11.529], [5.598, 9.187, 6.391], [6.965, 7.406, 18.077], [0.24, 7.899, 5.944], [0.628, 9.682, 11.723], [8.088, 3.378, 23.53], [9.383, 1.617, 17.205], [6.659, 7.846, 20.108], [5.623, 5.334, 17.526], [8.087, 10.379, 23.53], [4.249, 1.624, 24.027], [8.161, 9.261, 19.552], [1.584, 6.873, 25.122], [8.132, 1.626, 25.487], [10.616, 6.875, 23.728], [10.615, 3.375, 23.73], [4.742, 5.007, 19.203], [2.879, 5.124, 25.498], [1.584, 3.373, 25.123], [5.261, 9.282, 19.344], [10.33, 9.61, 17.039], [3.981, 8.728, 21.85], [8.131, 5.126, 25.485], [6.839, 3.373, 25.117], [3.639, 0.558, 19.618], [9.501, 5.124, 24.015], [3.146, 3.198, 21.416], [9.84, 3.584, 17.231], [8.357, 10.271, 21.339], [0.438, 1.624, 25.543], [9.041, 3.116, 19.415], [6.548, 1.961, 17.727], [5.692, 1.623, 25.548], [9.312, 1.52, 21.88], [3.746, 3.212, 19.438], [1.585, 10.373, 25.123], [0.437, 5.125, 25.544], [2.838, 6.877, 23.541], [1.311, 2.936, 20.898], [3.153, 6.986, 21.22], [7.636, 9.796, 16.727], [3.218, 1.864, 17.997], [10.614, 10.373, 23.732], [6.284, 3.916, 19.986], [6.816, 1.12, 20.527], [5.362, 10.374, 23.735], [6.838, 6.872, 25.116], [2.879, 1.627, 25.499], [5.691, 8.622, 25.548], [6.211, 0.504, 16.268], [9.502, 1.624, 24.015], [1.253, 6.526, 20.871], [2.836, 3.378, 23.54], [8.089, 6.877, 23.53], [9.782, 6.932, 21.152], [8.079, 4.418, 17.093], [2.879, 8.626, 25.497], [4.251, 8.623, 24.025], [9.553, 8.756, 21.897], [8.741, 8.547, 17.734], [5.691, 5.123, 25.548], [8.131, 8.625, 25.484], [4.04, 3.139, 16.59], [4.9, 10.39, 21.126], [9.974, 3.24, 21.229], [0.437, 8.622, 25.545], [5.362, 3.373, 23.735], [5.012, 6.692, 20.229], [6.838, 10.372, 25.117], [9.502, 8.623, 24.014], [8.876, 6.856, 16.615], [2.627, 8.205, 19.445], [6.615, 9.238, 21.599], [5.363, 6.873, 23.733], [4.249, 5.123, 24.026], [2.836, 10.38, 23.541], [4.287, 1.662, 21.919], [10.241, 7.548, 19.147], [10.29, 0.394, 19.531], [4.395, 7.999, 15.01], [7.205, 6.088, 16.743], [9.695, 5.049, 21.902], [3.93, 5.997, 15.498], [8.029, 6.521, 20.424], [4.425, 0.401, 17.129], [0.372, 5.043, 18.194], [2.127, 4.043, 15.191], [2.856, 5.711, 19.088], [4.416, 4.331, 15.232], [6.905, 10.514, 12.656], [5.408, 9.446, 15.002], [1.038, 3.009, 14.37], [1.556, 7.274, 17.098], [6.036, 8.053, 11.066], [6.257, 1.603, 14.648], [0.261, 0.607, 17.894], [6.1, 4.327, 15.101], [6.501, 6.846, 15.376], [3.648, 9.34, 18.322], [7.206, 2.505, 19.328], [4.205, 8.167, 16.963], [4.003, 4.064, 13.416], [2.887, 8.602, 14.629], [2.093, 10.532, 17.762], [1.224, 2.372, 17.75], [3.812, 5.047, 21.731], [1.271, 6.576, 18.596], [1.377, 1.441, 14.91]]}, "run_times": ["melt and quench of 2 cells with the learned potential PET-MAD, 64 runs (175 atoms): 2,414 to 6,155 s each on 4 vCPUs (AMD EPYC, Intel Xeon).", "r²SCAN relaxation, 128 runs (175 atoms): 132 to 1,248 s each on 16 vCPUs (AMD EPYC, Intel Xeon).", "HSE06 single point, 4 runs (175 atoms): 655 to 1,782 s each on 16 vCPUs (AMD EPYC, Intel Xeon)."]}